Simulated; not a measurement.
{"property": "migration barrier of a dopant or an impurity", "host": "HfZrO4", "host_structure": "ordered ferroelectric", "guest": "In", "defect": "interstitial In", "charge": 1, "unpaired_electrons": 0, "choice_of_charge": "A rough first look in r²SCAN tried the charges +3 and +1. This one was taken as the lowest of those over part of the gap. It needn't be the stable one at a given Fermi level.", "definition": "The highest point of the lowest path that was found on which the guest can travel without end in at least one direction, counted from the defect's lowest form (a form is a relaxed local minimum), at a fixed charge and spin. As for diffusion in equilibrium, the path needn't pass through that form, though a guest that starts there has to get out of it first. The guest may take a host atom's site while that atom stays beside it (within 3.3 Å for the lowest form, unless the path has a lower one, and about 4.7 Å on the way, or 0.3 Å more in the larger cell). It leaves out the energy to form the defect, and any trapping at others.", "method": "Plane-wave PAW DFT in our DFT code, on the host's r²SCAN lattice, with the supercell fixed and all atoms free. Forms were relaxed from many starts and joined by climbing-image elastic bands, in r²SCAN at 420 eV, in 96 sites with one mean-value k-point. The search then went on from its low forms and hops in 240 sites with the Γ point. In all it took 176 relaxations and 128 bands in r²SCAN. r²SCAN's barrier is from single points on the deciding structures, at 520 eV with one mean-value k-point. HSE06's adds to each of those the change from r²SCAN to HSE06 in the 96-site cell, where both relaxed the forms and the bands. HSE06 had no search of its own. The barrier has no spin polarisation. Single points at 420 eV, with the searches' k-points, then tested the lowest form and the highest saddle against r²SCAN's triplet and, if that lay under 2.5 eV above, against a start with opposite spins. Warnings about magnetism can come from those. A charged cell has a uniform background, and no correction, which would nearly cancel in a barrier. There is no zero-point, thermal, spin–orbit or added dispersion term.", "known_errors": "Against measured barriers of interstitials, r²SCAN missed 13 in covalent semiconductors, mostly silicon, by 0.11 eV on average (at worst 0.75 too low); 5 of H, Li and He in TiO₂, SnO₂ and In₂O₃ by 0.42 eV on average (at worst 1.15 too low); and 10 loosely measured ones, most in nitrides, by 0.43 eV on average (at worst 1.15 too low). HSE06 did about as well. None was of a halogen or in HfO₂, ZrO₂ or Al₂O₃, and a measured barrier can include trapping or be along a harder direction. The search can miss a lower form or path. A second one, with other random starts and twice the effort, moved 3 of 97 barriers by over 0.1 eV. VASP, on the same structures, came within 0.02 eV of 18 r²SCAN barriers of closed-shell defects in hosts with a gap, on average, and 0.11 at worst.", "migration_barrier_eV": {"r2SCAN": 1.41, "HSE06": 1.36}, "r2SCAN_barrier_is_for_travel": "along [1 0 0]", "directions": {"about": "These are r²SCAN's as relaxed, and those by extent count from form A. Directions and planes are in the conventional cell, and stand for their equivalents, which together may span more dimensions than one path does. All but the lowest had a lighter search, and so are upper bounds.", "r2SCAN_barriers_by_extent_of_travel_eV": {"along [1 0 0]": 1.4, "within the (0 1 0) plane": 1.49, "in all three dimensions": 1.91}}, "path": {"about": "Structures and energies here are r²SCAN's as relaxed, before the final single points, and energies count from form A. A letter stands for all of a form's copies by symmetry, and a hop may be taken either way. Up to five of the lowest forms are listed, with those on the path. Other atoms than those named may lie well off their sites.", "forms": {"A": {"r2SCAN_energy_eV": 0.0, "is": "In between the sites. Nearest to the guest are 5 O at 2.11 to 2.42 Å and 1 O at 2.63 Å."}, "B": {"r2SCAN_energy_eV": 0.11, "is": "In between the sites. Nearest to the guest are 5 O at 2.12 to 2.43 Å and 1 Hf at 2.65 Å."}, "C": {"r2SCAN_energy_eV": 0.11, "is": "In between the sites. Nearest to the guest are 5 O at 2.13 to 2.43 Å."}, "D": {"r2SCAN_energy_eV": 0.13, "is": "In between the sites. Nearest to the guest are 4 O at 2.13 to 2.27 Å, 1 O at 2.50 Å and 1 Zr at 2.66 Å."}, "E": {"r2SCAN_energy_eV": 0.41, "is": "In 0.9 Å from a site of Zr, with a displaced Zr atom 2.6 Å from it. Nearest to the guest are 3 O at 2.06 to 2.26 Å and 1 O at 2.47 Å."}, "F": {"r2SCAN_energy_eV": 1.2, "is": "In between the sites. Nearest to the guest are 4 O at 2.04 to 2.28 Å and 1 Zr at 2.53 Å."}, "G": {"r2SCAN_energy_eV": 1.23, "is": "In between the sites. Nearest to the guest are 4 O at 2.05 to 2.27 Å and 1 Hf at 2.53 Å."}}, "hops": [{"hop": 1, "between": ["A", "G"], "largest_moves": "O by 1.0 Å, In by 1.0 Å and O by 0.9 Å", "r2SCAN_energies_along_it_eV": [0.0, 0.11, 0.25, 0.59, 1.06, 1.38, 1.31, 1.23]}, {"hop": 2, "between": ["B", "G"], "largest_moves": "In by 2.0 Å", "r2SCAN_energies_along_it_eV": [0.11, 0.28, 0.49, 0.87, 1.17, 1.33, 1.23]}, {"hop": 3, "between": ["B", "F"], "largest_moves": "O by 1.3 Å, In by 1.1 Å and O by 1.0 Å", "r2SCAN_energies_along_it_eV": [0.11, 0.31, 0.67, 1.07, 1.35, 1.29, 1.2]}, {"hop": 4, "between": ["F", "D"], "largest_moves": "In by 2.0 Å", "r2SCAN_energies_along_it_eV": [1.2, 1.4, 1.34, 1.01, 0.55, 0.3, 0.13], "is_the_highest": true}, {"hop": 5, "between": ["A", "D"], "largest_moves": "O by 1.1 Å and In by 0.6 Å", "r2SCAN_energies_along_it_eV": [0.0, 0.13, 0.21, 0.17, 0.13]}], "a_sequence_of_hops_that_repeats": [1, 2, 3, 4, 5], "at_the_highest_saddle": "Nearest to the guest are 4 O at 2.04 to 2.34 Å and 1 Zr at 2.50 Å."}, "r2SCAN_as_relaxed_by_sites_in_the_supercell_eV": {"96": 1.3, "240": 1.4, "96, for the larger cell's form and saddle": 1.29}, "structures": {"about": "The cells are the host's r²SCAN ones. The atoms are those within 4.5 Å of the guest, in Å from it, as r²SCAN relaxed them. The saddle needn't lie beside the lowest form.", "space_group": "Pc (7)", "conventional_cell_ang": [[5.079, 0.0, 0.0], [0.0, 5.051, 0.0], [-0.016, 0.0, 5.266]], "supercell_ang": [[10.173, -10.103, -5.266], [-10.173, -10.103, 5.266], [-5.046, -10.103, -10.531]], "lowest_form": ["In 0.00 0.00 0.00", "O -1.48 1.22 -0.89", "O -1.35 -1.34 1.02", "O -0.61 1.26 1.67", "O 1.20 -1.48 1.36", "O 1.92 1.41 0.45", "O -1.33 -1.61 -1.60", "Hf -0.10 2.68 -0.05", "Zr 2.61 -0.45 -0.44", "Hf 0.10 -0.53 -2.77", "O 1.30 -2.02 -1.51", "Hf 0.00 -2.88 -0.01", "Hf -0.03 -0.46 2.85", "Zr -2.88 -0.40 -0.39", "O 1.95 0.46 -2.28", "O 1.77 0.57 3.17", "O -0.64 1.23 -3.45", "O -3.53 1.20 0.67", "O 1.24 3.31 -1.44", "Zr 2.46 2.27 2.26", "O -1.29 3.50 -1.64", "O 1.19 3.76 1.22", "O -1.37 3.74 1.09", "O -3.51 0.55 -2.14", "O 3.77 -1.43 1.03", "Zr -2.63 2.27 2.31", "O -0.77 -3.78 1.72", "O 1.77 -3.81 0.51", "Zr -2.47 2.17 -2.82", "O -1.33 -1.83 3.72", "O -3.92 -1.45 1.24", "Zr 2.52 -2.82 2.33", "Zr -2.61 -2.79 2.29"], "highest_saddle": ["In 0.00 0.00 0.00", "O -0.17 0.98 1.77", "O -0.99 -1.77 0.59", "O 1.81 -1.13 -0.27", "O 0.59 1.97 -1.11", "Zr 0.81 0.12 -2.37", "Hf -2.25 -0.20 1.49", "Zr 0.63 2.77 0.97", "O 2.51 1.64 0.51", "O -2.65 1.54 0.38", "Zr 0.78 -2.81 1.09", "O -0.67 -1.47 -2.78", "O 1.71 -1.43 2.35", "O -0.95 -1.13 2.90", "Hf 3.11 -0.12 1.31", "Hf -1.90 -2.50 -1.27", "O -3.26 -1.12 -0.25", "O -0.07 -3.49 -0.85", "Hf -2.05 2.61 -1.40", "O -2.73 0.91 -2.26", "O 2.75 0.84 -2.30", "Zr 0.55 -0.07 3.72", "O -0.35 1.05 -3.63", "O 1.94 -1.48 -3.08", "O 2.39 0.90 3.05", "O -0.76 3.91 -0.12", "Hf 3.00 2.59 -1.31", "Hf 3.10 -2.45 -1.41", "O -2.87 0.95 3.06", "O 2.50 -3.55 0.30", "O -0.73 3.59 2.55", "O -3.40 -1.59 2.42", "O 4.33 -1.10 -0.12", "Hf -2.06 -0.16 -3.99"]}, "warnings_in_any_run_including_those_set_aside": {"cutoff_below_recommended": "The cutoff of 420 eV is below the recommended 500 eV.", "changed_orbitals": "An atom's p, d or f electrons moved to other orbitals or atoms between two SCF runs.", "neb_electronic_states": "The barrier may be based on energies from two different electronic states.", "barrier_in_doubt": "The path is highest at an end point, so it has no barrier, to the accuracy of force_tolerance.", "neb_end_point": "The first end point is at least 0.100 eV higher than another geometry on the same side of the energy maximum, so the barrier from this end point is underestimated.", "lost_moment": "An atom or the cell lost its initial magnetic moment."}, "run_times": ["a first look at one charge, with several r²SCAN relaxations side by side, in our DFT code (97 atoms): 357 s on 16 vCPUs (AMD EPYC).", "a stretch of the search, which is many r²SCAN relaxations and elastic bands, in our DFT code, 7 runs (97 to 241 atoms): 637 to 7,218 s each on 16 vCPUs (AMD EPYC).", "r²SCAN single point, in our DFT code, 2 runs (97 atoms): 25 to 35 s each on 16 vCPUs (AMD EPYC).", "r²SCAN single point, at the higher cutoff and on the finer mesh, in our DFT code, 8 runs (241 atoms): 85 to 114 s each on 16 vCPUs (AMD EPYC).", "relaxations in r²SCAN and then in HSE06, in our DFT code, 3 runs (97 atoms): 141 to 172 s each on 16 vCPUs (AMD EPYC).", "elastic bands in r²SCAN and then in HSE06, with their ends' relaxations, in our DFT code, 5 runs (97 atoms): 754 to 1,352 s each on 16 vCPUs (AMD EPYC).", "HSE06 single point, in our DFT code (97 atoms): 92 s on 16 vCPUs (AMD EPYC).", "r²SCAN single points that test a closed shell against spin-polarised states, in our DFT code (241 atoms): 459 s on 16 vCPUs (AMD EPYC).", "r²SCAN and HSE06 single points that test a closed shell against spin-polarised states, in our DFT code, 2 runs (97 atoms): 608 to 626 s each on 16 vCPUs (AMD EPYC)."]}